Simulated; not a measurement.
{"formula": "DyCu2Si2", "space_group": "I4/mmm", "property": "optical response and colour of a metal", "method": {"name": "r²SCAN", "program": "our DFT code", "known_error": "In our tests on 21 metals, its reflectance near 633 nm missed the measured one by 4 percentage points in the median, but by 19 to 28 in copper, TiN and AuAl₂, and in an earlier test by 38 in VN."}, "notes": ["The spectrum is that of independent particles, without local fields or spin–orbit coupling. The free electrons' damping isn't calculated, but taken as 0.1 eV. The transitions between bands are smeared by 0.1 eV, and their lifetimes, which would smooth peaks and dips, are left out.", "A reflectance is a flat surface's at normal incidence, and the colour is that of its mirror reflection in daylight. They and ε are means over polarisations. The film is free-standing and has that mean ε, and the sunlight is AM1.5G. The sphere is far smaller than the wavelength, and a value for a range is a mean over photon energy.", "r²SCAN puts the filled d bands of Cu too high, so any transitions from them begin too low, in a true metal by some tenths of an eV. The 4f electrons of Dy are held in the core, so every transition from or to them is missing.", "The lowest plasmon is taken as the first energy at which ε₁ rises through zero with an ε₂ under 2, or under 5 if that zero is sharp. The strongest peak of energy loss can lie far higher. Over 8 eV ε₁ often grazes zero, so the plasmon can be many eV wide, and another zero could have counted. Its energy hasn't been tested against measurement.", "The remaining notes are on the crystal's structure and ground state.", "Dy is calculated as trivalent, with its 4f electrons held in the core, so their moment and levels are left out. Its PAW file is pslibrary's, regenerated with an added f projector that was set by agreement with VASP."], "structure": {"cell": {"a": 3.954, "c": 9.9}, "sites": [["Dy", "2a", 0, 0, 0], ["Cu", "4d", 0, 0.5, 0.25], ["Si", "4e", 0, 0, 0.3817]], "relaxed_in": "r²SCAN", "starting_structure": "a calculated one from the Materials Project"}, "values": {"unscreened_plasma_energy_of_free_electrons_eV": 5.11, "polarisation_of_plasmon_and_onset": "none, as they are those of the mean ε", "lowest_plasmon_eV": 16.9, "interband_onset_eV": null, "reflectance_percent": {"450 nm": 48, "550 nm": 46, "633 nm": 54, "650 nm": 54}, "permittivity_at_633_nm": {"ε1": -0.38, "ε2": 20}, "interband_ε2": {"0.5 eV": 20, "0.75 eV": 19, "1 eV": 17, "1.25 eV": 16, "1.5 eV": 20, "2 eV": 18, "3 eV": 15, "5 eV": 9.9}, "plasmonic_quality_−ε1/ε2_at_633_nm": 0.02, "colour_CIELAB": {"L*": 75, "a*": 6, "b*": 1, "C*": 6}, "sunlight_absorbed_by_an_opaque_piece_percent": 46, "daylight_through_a_10_nm_film_percent": 29, "width_of_hyperbolic_range_eV": 0.0, "absorption_of_a_small_sphere_in_water_um2_per_um3": {"400 to 700 nm": 15, "700 to 1350 nm": 6.4}, "mean_interband_ε2_from_800_to_2500_nm": 18}, "ground_state": {"method": "r²SCAN", "program": "our DFT code", "energy_above_hull_meV_per_atom": 0, "magnetic_order_without_4f_moments": "none"}, "notes_on_the_results": {"notes": ["The mean ε₁ first rises through zero at 1.16 eV, but with an ε₂ of 16 that is too damped to count as a plasmon. The lowest zero that is sharp, or has little loss, is the plasmon at 16.90 eV.", "Up to 8 eV, the mean ε₂ of the transitions between bands has local peaks of 21 at 0.6 eV and 23 at 1.8 eV. It is already over 1 at 0.3 eV, the lowest energy that is looked at, so no onset is given. A clear window, in which it stays under 1 just above the plasmon, is looked for only where the plasmon lies under 5 eV.", "Between 0.5 and 5 eV, a small sphere of it in water absorbs with its most prominent peak at 1.16 eV, where its cross-section for each volume is 8.2 μm² per μm³ and ε is −3.6 + 9.7i for the polarisation that absorbs most. By 5 eV that cross-section has risen further, to 53. The sphere's plasmon needs ε₁ near −3.5 and a small ε₂.", "From 2.95 eV to 3.49 eV, ε₁ is negative for one polarisation and positive for another, and that is the widest of several such stretches. But to count as hyperbolic it has to be larger in size than ε₂ in both, and no such range is 0.05 eV wide. Within that stretch it comes nearest at 3.28 eV, where ε is 0.77 + 13i across c and −0.74 + 12i along c."]}, "run_times": {"this_property": ["Our DFT code, r²SCAN single point with independent-particle optics (5 atoms, 864 k-points, 30 empty bands): 3.2 min on 4 vCPUs (AMD EPYC)."]}}